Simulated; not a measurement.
{"formula": "Rb3Co(NO3)Cl4", "space_group": "Pnma", "property": "refractive index and optical absorption", "method": {"name": "r²SCAN+U by independent particles, moved to HSE06's gap, without excitons, local fields, phonons or spin–orbit coupling", "program": "dft", "known_error": "We have no test on magnets, and in our tests on 54 other crystals with direct gaps over 1.2 eV, it missed the refractive index measured below the gap by 3% on average."}, "notes": ["In a magnet one shift for all transitions is crude, and those within an ion's own shell, which colour many such crystals, are missing.", "The nitrate ion also absorbs light near 4.1 eV, by an excitation within the ion, which a band gap leaves out (in water at 303 nm: Holliman et al., 2017, Sci. Rep. 7, 11105).", "The onsets share the error of HSE06's gap. In our tests on 44 magnetic insulators of 3d metals, HSE06 missed the measured gap, mostly an edge of absorption, by 0.7 eV on average, and was usually too wide.", "Coordinates of k are in the reciprocal axes of the conventional cell.", "The remaining notes are on the crystal's structure and ground state.", "In our tests on five chlorides and bromides, the gap in r²SCAN with a U was up to 1.5 eV too narrow.", "r²SCAN+U can choose the wrong magnetic order, or give one to a crystal that really has none."], "caution": "The crystal's structure or ground state is in some doubt; see the notes after the results.", "structure": {"cell": {"a": 9.376, "b": 10.111, "c": 12.509}, "sites": [["Rb", "4c", 0.0842, 0.25, 0.0336], ["Rb", "8d", 0.1194, 0.5051, 0.3197], ["Co", "4c", 0.1787, 0.25, 0.5905], ["N", "4c", 0.3405, 0.25, 0.2732], ["Cl", "4c", 0.1232, 0.25, 0.7689], ["Cl", "4c", 0.4708, 0.25, 0.005], ["Cl", "8d", 0.197, 0.563, 0.0536], ["O", "4c", 0.2147, 0.25, 0.239], ["O", "8d", 0.0981, 0.6425, 0.7916]], "relaxed_in": "r²SCAN+U (U = 2.3 eV on Co)", "starting_structure": "a measured one from the Crystallography Open Database"}, "values": {"refractive_index_at_long_wavelengths": 1.58, "electronic_permittivity": 2.51, "refractive_index_at_589_nm": 1.6, "refractive_index_at_589_nm_by_polarisation": {"along a": 1.61, "along b": 1.63, "along c": 1.56}, "birefringence_at_long_wavelengths": 0.062, "birefringence_at_589_nm": 0.067, "abbe_number": 46, "onset_of_direct_absorption_at_1_per_μm_eV": 5.1, "onset_above_band_gap_eV": 0.26, "onset_of_direct_absorption_at_10_per_μm_eV": 5.22, "direct_absorption_at_589_nm_per_μm": 0, "efficiency_of_an_ideal_solar_cell_0.5_μm_thick_by_direct_absorption_percent": 0.0}, "ground_state": {"method": "r²SCAN+U", "program": "dft", "energy_above_hull_meV_per_atom": 0, "magnetic_order": "antiferromagnetic", "kind_of_order_is_decided_in_this_method": false}, "notes_on_the_results": {"notes": ["Every transition is moved up by 1.30 eV, which makes the least direct gap 4.84 eV, as in HSE06. That is also its band gap, to within 0.02 eV.", "The transition across r²SCAN+U's least direct gap, at the zone-boundary point k = (0, 0.5, 0), is forbidden or nearly so: its Kane energy 2|p|²/m is under 0.01 eV. The first transition at that point whose mean Kane energy is 1 eV or more lies 2.11 eV higher.", "The polarisations' onsets lie close together: their spread, from where one reaches 1 per μm to where all do, is 0.03 eV.", "Up to 12 eV, the mean ε₂, smoothed by 0.1 eV, has 5 peaks, of which the lowest in energy and the most prominent are 0.37 at 5.2 eV, 0.71 at 6.1 eV, 3.2 at 7.1 eV and 1.7 at 8.3 eV.", "The remaining notes are on the crystal's structure and ground state.", "The magnetic order is undecided, since the lowest states are too close to rank with confidence."]}, "run_times": {"this_property": ["HSE06 single point with band energies (48 atoms, 4 k-points, bands at 6 k-points, spin-polarised): 94 s on 32 vCPUs (AMD EPYC).", "r²SCAN+U single point with independent-particle optics (48 atoms, 36 k-points, 18-point k-mesh for the optics, 425 bands, k·p interpolation between the k-points, spin-polarised): 5.5 min on 16 vCPUs (AMD EPYC).", "r²SCAN+U single point with independent-particle optics (48 atoms, 36 k-points, 1 k-point for the optics, 128 empty bands, spin-polarised): 6.0 min on 16 vCPUs (AMD EPYC).", "Together these used 3.9 vCPU-hours."]}}